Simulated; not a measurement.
{"formula": "ZnMnGe2O6", "space_group": "C2/c", "property": "magnetic ordering temperature, exchange couplings and magnons", "method": {"name": "r²SCAN+U (U = 1.7 eV on Mn) fit to collinear orders' energies, with a classical Monte Carlo", "program": "The DFT code and UppASD 6.0.2", "known_error": "On oxides and fluorides with a U it was mostly too low, and came within a quarter of the measured ordering temperature for 7 of 9 in our first test but only 1 of 11 in a second, where it gave 0.1 to 2 times the measured one, and it was far too high for a ferromagnetic iodide."}, "notes": ["The couplings are from the energies of collinear orders, with the relaxed crystal held. 14 runs were made, in cells of up to 40 atoms. The k-meshes have 20 to 40 points.", "The magnons are from linear spin-wave theory without anisotropy.", "The Curie–Weiss temperature is much rougher than an ordering temperature, and can have the wrong sign where couplings compete.", "A coupling's neighbours are the number of such pairs that an atom of its first site has, on average.", "With the same couplings, quantum spins S would have mean-field and Curie–Weiss temperatures (S + 1)/S times as large as these classical ones.", "With a U the couplings and magnons may still be too strong. Classical spins order too low, which can hide that in the temperature.", "The remaining notes are on the crystal's structure and ground state.", "In our tests on oxides of divalent Mn or Ni, the gap in r²SCAN with a U was mostly too narrow, by up to 1.8 eV.", "r²SCAN+U can choose the wrong magnetic order, or give one to a crystal that really has none."], "caution": "Some of these results are doubtful; see the notes after them.", "values": {"neel_temperature_K": 5.7, "mean_field_temperature_K": 8.3, "curie_weiss_temperature_K": -4.2, "model_keeps_the_order": true, "magnon_bandwidth_meV": 1.1, "fastest_magnon_speed_km_per_s": 0.47, "slowest_magnon_speed_km_per_s": 0.21, "mean_spins_with_what_they_induce_μB": {"Mn": 5.0}, "chief_couplings": [{"pair": "Mn–Mn", "distance_Å": 3.37, "neighbours": 2, "spins": "parallel", "J_meV": 0.26}, {"pair": "Mn–Mn", "distance_Å": 5.59, "neighbours": 2, "spins": "opposed", "J_meV": -0.59}, {"pair": "Mn–Mn", "distance_Å": 6.9, "neighbours": 4, "spins": "opposed", "J_meV": -0.09}, {"pair": "Mn–Mn", "distance_Å": 7.05, "neighbours": 2, "spins": "opposed", "J_meV": -0.03}]}, "structure": {"cell": {"a": 10.026, "b": 9.486, "c": 5.496, "beta": 109.52}, "sites": [["Zn", "4e", 0, 0.2334, 0.25], ["Mn", "4e", 0, 0.8974, 0.25], ["Ge", "8f", 0.1943, 0.4143, 0.7291], ["O", "8f", 0.1166, 0.2552, 0.6026], ["O", "8f", 0.1202, 0.0834, 0.1521], ["O", "8f", 0.136, 0.4526, 0.992]], "relaxed_in": "r²SCAN+U (U = 1.7 eV on Mn)", "starting_structure": "a calculated one from the Materials Project"}, "ground_state": {"method": "r²SCAN+U", "program": "dft", "energy_above_hull_meV_per_atom": 21, "magnetic_order": "antiferromagnetic"}, "notes_on_the_results": {"notes": ["They are fitted to E = −Σ J e·e over pairs of unit vectors, so a positive J favours parallel spins. There are 5 couplings, out to 7.1 Å, which take in those of longer bonds. Of the couplings, 1 is too small to tell from none, and taken as none. The fit misses the energies by 0.02 meV per spin, where those energies span 1.8 meV per spin. So large a misfit could hide weak couplings that matter, so the results are rough.", "All of one atom's couplings add up to: Mn +2.15 meV. In such a sum each counts as positive where it favours this order. In the model, parallel spins lie 1.6 meV per spin above this order, with the structure held.", "In the model this order is stable against every small turn, so no spiral, canting or other order lies lower."]}, "run_times": {"this_property": ["r²SCAN+U single point, 12 runs (40 atoms, spin-polarised): from 11 s (20 k-points) to 26 s (24 k-points) on 16 vCPUs (AMD EPYC), summing to 3.1 min.", "r²SCAN+U single point, 2 runs (20 atoms, 40 k-points, spin-polarised): 18 to 25 s each on 4 vCPUs (AMD EPYC).", "UppASD, classical Heisenberg Monte Carlo temperature scan with the model's ground state and spin waves (4 spins and 20 couplings per cell, supercells of some thousands of spins): 26 s on 16 vCPUs (AMD EPYC).", "Together these used 59 vCPU-minutes."]}}